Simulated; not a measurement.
{"series": "The ions of NbX, in the gas", "what_changes": "the ligand X", "about": "These values are gathered from the members' own records, and the series may have further members that aren't given here. A pair of members is compared in the methods that have both. The methods disagree on it if two put it in opposite orders, each by more than any stated margin, and it's otherwise too close to tell if one is within that margin. Signs are counted likewise. A percentage is null where the mean size is within the margin. Agreement between methods doesn't show that they're right.", "quantities": [{"quantity": "the vertical ionisation energy, in eV", "methods_and_checks": ["Single points in PySCF, in a triple-zeta basis with diffuse functions (quadruple zeta for CCSD(T)), on ωB97X-D3(BJ) structures, with a shared spin–orbit shift and, unless the value is vertical, zero-point energy. A member may never have been made. The check that follows covers only the members that are marked as within it. On 24 measured vertical ionisation energies of transition metals' compounds (d⁰ and d¹⁰ halides and oxides, metallocenes and two carbonyls), ωB97M-V is off by a mean of 0.22 eV (2.3%), which passes the limit of 5% that was set beforehand, as do its trends."], "members": [{"member": "NbH (X = H)", "ωB97M-V": 6.93, "PBE0-D3(BJ)": 7.15, "r²SCAN-D4": 7.27, "B2GP-PLYP-D3(BJ)": 6.99, "CCSD(T)": 7.05}, {"member": "NbMe (X = Me)", "note": "In r²SCAN-D4, NbMe⁺ at the neutral's structure slid away from the electronic state that it started in.", "ωB97M-V": 6.67, "PBE0-D3(BJ)": 6.86, "r²SCAN-D4": 6.92, "B2GP-PLYP-D3(BJ)": 6.73, "CCSD(T)": 6.83}, {"member": "NbF (X = F)", "note": "In r²SCAN-D4, NbF⁺ at the neutral's structure slid away from the electronic state that it started in.", "ωB97M-V": 7.25, "PBE0-D3(BJ)": 7.46, "r²SCAN-D4": 7.52, "B2GP-PLYP-D3(BJ)": 7.3, "CCSD(T)": 7.4}, {"member": "NbCl (X = Cl)", "ωB97M-V": 7.27, "PBE0-D3(BJ)": 7.38, "r²SCAN-D4": 7.38, "B2GP-PLYP-D3(BJ)": 7.21, "CCSD(T)": 7.39}, {"member": "NbBr (X = Br)", "ωB97M-V": 7.22, "PBE0-D3(BJ)": 7.29, "r²SCAN-D4": 7.29, "B2GP-PLYP-D3(BJ)": 7.14, "CCSD(T)": 7.18}, {"member": "NbI (X = I)", "ωB97M-V": 7.11, "PBE0-D3(BJ)": 7.12, "r²SCAN-D4": 7.11, "B2GP-PLYP-D3(BJ)": 6.98, "CCSD(T)": 7.0}, {"member": "Nb(NH2) (X = NH2, amido)", "ωB97M-V": 6.47, "PBE0-D3(BJ)": 6.66, "r²SCAN-D4": 6.77, "B2GP-PLYP-D3(BJ)": 6.52, "CCSD(T)": 6.63}, {"member": "Nb(NMe2) (X = NMe2, dimethylamido)", "ωB97M-V": 6.13, "PBE0-D3(BJ)": 6.28, "r²SCAN-D4": 6.35, "B2GP-PLYP-D3(BJ)": 6.17, "CCSD(T)": 6.29}, {"member": "Nb(NEt2) (X = NEt2, diethylamido)", "ωB97M-V": 5.92, "PBE0-D3(BJ)": 6.07, "r²SCAN-D4": 6.12, "B2GP-PLYP-D3(BJ)": 5.96, "CCSD(T)": 6.08}, {"member": "Nb(OH) (X = OH, hydroxo)", "ωB97M-V": 6.72, "PBE0-D3(BJ)": 6.9, "r²SCAN-D4": 6.96, "B2GP-PLYP-D3(BJ)": 6.76, "CCSD(T)": 6.84}, {"member": "Nb(OMe) (X = OMe, methoxo)", "ωB97M-V": 6.47, "PBE0-D3(BJ)": 6.61, "r²SCAN-D4": 6.65, "B2GP-PLYP-D3(BJ)": 6.47, "CCSD(T)": 6.56}, {"member": "Nb(OEt) (X = OEt, ethoxo)", "ωB97M-V": 6.4, "PBE0-D3(BJ)": 6.54, "r²SCAN-D4": 6.56, "B2GP-PLYP-D3(BJ)": 6.4, "CCSD(T)": 6.48}, {"member": "Nb(SH) (X = SH, sulfanyl)", "ωB97M-V": 6.93, "PBE0-D3(BJ)": 7.08, "r²SCAN-D4": 7.15, "B2GP-PLYP-D3(BJ)": 6.95, "CCSD(T)": 7.05}], "agreement": {"margin": 0.05, "all methods": {"on_each_member's_sign": {"agree": 13, "disagree": 0}, "on_each_pair's_order": {"agree": 69, "disagree": 1, "too_close_to_tell": 8}}, "PBE0-D3(BJ) against ωB97M-V": {"on_each_member's_sign": {"agree": 13, "disagree": 0}, "on_each_pair's_order": {"agree": 70, "disagree": 0, "too_close_to_tell": 8}, "mean_difference": 0.147, "mean_absolute_difference_as_percent_of_the_mean_size": 2.2, "mean_absolute_difference_in_changes_between_members_as_percent_of_their_mean_size": 12.5}, "r²SCAN-D4 against ωB97M-V": {"on_each_member's_sign": {"agree": 13, "disagree": 0}, "on_each_pair's_order": {"agree": 69, "disagree": 1, "too_close_to_tell": 8}, "mean_difference": 0.197, "mean_absolute_difference_as_percent_of_the_mean_size": 2.9, "mean_absolute_difference_in_changes_between_members_as_percent_of_their_mean_size": 21.1}, "B2GP-PLYP-D3(BJ) against ωB97M-V": {"on_each_member's_sign": {"agree": 13, "disagree": 0}, "on_each_pair's_order": {"agree": 70, "disagree": 0, "too_close_to_tell": 8}, "mean_difference": 0.00692, "mean_absolute_difference_as_percent_of_the_mean_size": 0.7, "mean_absolute_difference_in_changes_between_members_as_percent_of_their_mean_size": 12.6}, "CCSD(T) against ωB97M-V": {"on_each_member's_sign": {"agree": 13, "disagree": 0}, "on_each_pair's_order": {"agree": 70, "disagree": 0, "too_close_to_tell": 8}, "mean_difference": 0.0992, "mean_absolute_difference_as_percent_of_the_mean_size": 1.8, "mean_absolute_difference_in_changes_between_members_as_percent_of_their_mean_size": 16.0}}}, {"quantity": "the adiabatic ionisation energy, in eV", "methods_and_checks": ["Single points in PySCF, in a triple-zeta basis with diffuse functions (quadruple zeta for CCSD(T)), on ωB97X-D3(BJ) structures, with a shared spin–orbit shift and, unless the value is vertical, zero-point energy. A member may never have been made. Each ion has the lowest form that any start reached. Other isomers weren't searched for, and may lie lower. The check that follows covers only the members that are marked as within it. On 23 measured adiabatic ionisation energies of transition metals' compounds (small oxides, carbonyls, Cp compounds and three monofluorides), ωB97M-V is off by a mean of 0.22 eV (2.9%), which passes the limit of 5% that was set beforehand, as do its trends."], "members": [{"member": "NbH (X = H)", "ωB97M-V": 6.92, "PBE0-D3(BJ)": 7.14, "r²SCAN-D4": 7.26, "B2GP-PLYP-D3(BJ)": 6.98, "CCSD(T)": 7.05}, {"member": "NbMe (X = Me)", "ωB97M-V": 6.6, "PBE0-D3(BJ)": 6.76, "r²SCAN-D4": 6.79, "B2GP-PLYP-D3(BJ)": 6.63, "CCSD(T)": 6.69}, {"member": "NbF (X = F)", "note": "In B2GP-PLYP-D3(BJ), NbF⁺ slid away from the electronic state that it started in.", "ωB97M-V": 7.2, "PBE0-D3(BJ)": 7.38, "r²SCAN-D4": 7.41, "B2GP-PLYP-D3(BJ)": 7.28, "CCSD(T)": 7.39}, {"member": "NbCl (X = Cl)", "ωB97M-V": 7.17, "PBE0-D3(BJ)": 7.26, "r²SCAN-D4": 7.3, "B2GP-PLYP-D3(BJ)": 7.11, "CCSD(T)": 7.14}, {"member": "NbBr (X = Br)", "ωB97M-V": 7.12, "PBE0-D3(BJ)": 7.18, "r²SCAN-D4": 7.22, "B2GP-PLYP-D3(BJ)": 7.03, "CCSD(T)": 7.07}, {"member": "NbI (X = I)", "ωB97M-V": 7.07, "PBE0-D3(BJ)": 7.09, "r²SCAN-D4": 7.1, "B2GP-PLYP-D3(BJ)": 6.93, "CCSD(T)": 6.96}, {"member": "Nb(NH2) (X = NH2, amido)", "ωB97M-V": 6.45, "PBE0-D3(BJ)": 6.63, "r²SCAN-D4": 6.75, "B2GP-PLYP-D3(BJ)": 6.51, "CCSD(T)": 6.62}, {"member": "Nb(NMe2) (X = NMe2, dimethylamido)", "ωB97M-V": 5.95, "PBE0-D3(BJ)": 6.07, "r²SCAN-D4": 6.11, "B2GP-PLYP-D3(BJ)": 5.94, "CCSD(T)": 6.01}, {"member": "Nb(NEt2) (X = NEt2, diethylamido)", "note": "Nb(NEt2)⁺ has 2 new Nb–C contacts at a bonding distance (2.71, 2.73 Å). So this value isn't comparable with an intact ion's.", "ωB97M-V": 5.56, "PBE0-D3(BJ)": 5.69, "r²SCAN-D4": 5.75, "B2GP-PLYP-D3(BJ)": 5.58, "CCSD(T)": 5.67}, {"member": "Nb(OH) (X = OH, hydroxo)", "ωB97M-V": 6.47, "PBE0-D3(BJ)": 6.6, "r²SCAN-D4": 6.65, "B2GP-PLYP-D3(BJ)": 6.43, "CCSD(T)": 6.48}, {"member": "Nb(OMe) (X = OMe, methoxo)", "ωB97M-V": 6.07, "PBE0-D3(BJ)": 6.17, "r²SCAN-D4": 6.21, "B2GP-PLYP-D3(BJ)": 5.97, "CCSD(T)": 6.03}, {"member": "Nb(OEt) (X = OEt, ethoxo)", "ωB97M-V": 5.98, "PBE0-D3(BJ)": 6.06, "r²SCAN-D4": 6.09, "B2GP-PLYP-D3(BJ)": 5.87, "CCSD(T)": 5.94}, {"member": "Nb(SH) (X = SH, sulfanyl)", "ωB97M-V": 6.91, "PBE0-D3(BJ)": 7.06, "r²SCAN-D4": 7.13, "B2GP-PLYP-D3(BJ)": 6.94, "CCSD(T)": 7.03}], "agreement": {"margin": 0.05, "all methods": {"on_each_member's_sign": {"agree": 13, "disagree": 0}, "on_each_pair's_order": {"agree": 65, "disagree": 2, "too_close_to_tell": 11}}, "PBE0-D3(BJ) against ωB97M-V": {"on_each_member's_sign": {"agree": 13, "disagree": 0}, "on_each_pair's_order": {"agree": 69, "disagree": 0, "too_close_to_tell": 9}, "mean_difference": 0.125, "mean_absolute_difference_as_percent_of_the_mean_size": 1.9, "mean_absolute_difference_in_changes_between_members_as_percent_of_their_mean_size": 10.1}, "r²SCAN-D4 against ωB97M-V": {"on_each_member's_sign": {"agree": 13, "disagree": 0}, "on_each_pair's_order": {"agree": 67, "disagree": 1, "too_close_to_tell": 10}, "mean_difference": 0.177, "mean_absolute_difference_as_percent_of_the_mean_size": 2.7, "mean_absolute_difference_in_changes_between_members_as_percent_of_their_mean_size": 14.8}, "B2GP-PLYP-D3(BJ) against ωB97M-V": {"on_each_member's_sign": {"agree": 13, "disagree": 0}, "on_each_pair's_order": {"agree": 68, "disagree": 0, "too_close_to_tell": 10}, "mean_difference": -0.0208, "mean_absolute_difference_as_percent_of_the_mean_size": 1.0, "mean_absolute_difference_in_changes_between_members_as_percent_of_their_mean_size": 13.7}, "CCSD(T) against ωB97M-V": {"on_each_member's_sign": {"agree": 13, "disagree": 0}, "on_each_pair's_order": {"agree": 67, "disagree": 2, "too_close_to_tell": 9}, "mean_difference": 0.0469, "mean_absolute_difference_as_percent_of_the_mean_size": 1.3, "mean_absolute_difference_in_changes_between_members_as_percent_of_their_mean_size": 17.8}}}, {"quantity": "the adiabatic electron affinity, in eV", "methods_and_checks": ["Single points in PySCF, in a triple-zeta basis with diffuse functions (quadruple zeta for CCSD(T)), on ωB97X-D3(BJ) structures, with a shared spin–orbit shift and, unless the value is vertical, zero-point energy. A member may never have been made. Each ion has the lowest form that any start reached. Other isomers weren't searched for, and may lie lower. The check that follows covers only the members that are marked as within it. On 36 measured adiabatic electron affinities of transition metals' compounds (mostly oxides and carbonyls, with only two halides), ωB97M-V is off by a mean of 0.20 eV (9.8%), which passes the limit of 12% that was set beforehand, as do its trends."], "members": [{"member": "NbH (X = H)", "note": "The methods disagree on the spin of NbH⁻: the sextet is lower in PBE0-D3(BJ) and r²SCAN-D4, by up to 0.25 eV. The relaxed NbH⁻ is taken as the quartet in every method. In the reference determinant of B2GP-PLYP-D3(BJ), NbH⁻ is a mixture of spins (⟨S²⟩ is 4.09, against 3.75 for a pure quartet), which makes B2GP-PLYP-D3(BJ) less sure.", "ωB97M-V": 0.72, "PBE0-D3(BJ)": 0.53, "r²SCAN-D4": 0.53, "B2GP-PLYP-D3(BJ)": 0.62, "CCSD(T)": 0.84}, {"member": "NbMe (X = Me)", "note": "The methods disagree on the spin of NbMe⁻: the sextet is lower in PBE0-D3(BJ) and r²SCAN-D4, by up to 0.17 eV. The relaxed NbMe⁻ is taken as the quartet in every method. In the reference determinant of B2GP-PLYP-D3(BJ), NbMe⁻ is a mixture of spins (⟨S²⟩ is 4.17, against 3.75 for a pure quartet), which makes B2GP-PLYP-D3(BJ) less sure.", "ωB97M-V": 0.67, "PBE0-D3(BJ)": 0.49, "r²SCAN-D4": 0.49, "B2GP-PLYP-D3(BJ)": 0.59, "CCSD(T)": 0.81}, {"member": "NbF (X = F)", "note": "The methods disagree on the spin of NbF⁻: the sextet is lower in r²SCAN-D4, by up to 0.13 eV. The relaxed NbF⁻ is taken as the quartet in every method.", "ωB97M-V": 0.92, "PBE0-D3(BJ)": 0.73, "r²SCAN-D4": 0.69, "B2GP-PLYP-D3(BJ)": 0.86, "CCSD(T)": 1.05}, {"member": "NbCl (X = Cl)", "note": "The quartet of NbCl⁻ lies too close to its sextet to be sure of its spin.", "ωB97M-V": 1.02, "PBE0-D3(BJ)": 1.11, "r²SCAN-D4": 1.16, "B2GP-PLYP-D3(BJ)": 0.97, "CCSD(T)": 1.07}, {"member": "NbBr (X = Br)", "note": "The quartet of NbBr⁻ lies too close to its sextet to be sure of its spin.", "ωB97M-V": 1.12, "PBE0-D3(BJ)": 1.2, "r²SCAN-D4": 1.25, "B2GP-PLYP-D3(BJ)": 1.06, "CCSD(T)": 1.18}, {"member": "NbI (X = I)", "note": "The quartet of NbI⁻ lies too close to its sextet to be sure of its spin.", "ωB97M-V": 1.26, "PBE0-D3(BJ)": 1.34, "r²SCAN-D4": 1.38, "B2GP-PLYP-D3(BJ)": 1.18, "CCSD(T)": 1.3}, {"member": "Nb(NH2) (X = NH2, amido)", "note": "In the reference determinant of B2GP-PLYP-D3(BJ), Nb(NH2)⁻ is a mixture of spins (⟨S²⟩ is 4.11, against 3.75 for a pure quartet), which makes B2GP-PLYP-D3(BJ) less sure.", "ωB97M-V": 0.58, "PBE0-D3(BJ)": 0.39, "r²SCAN-D4": 0.36, "B2GP-PLYP-D3(BJ)": 0.51, "CCSD(T)": 0.73}, {"member": "Nb(NMe2) (X = NMe2, dimethylamido)", "note": "In the reference determinant of B2GP-PLYP-D3(BJ), Nb(NMe2)⁻ is a mixture of spins (⟨S²⟩ is 4.11, against 3.75 for a pure quartet), which makes B2GP-PLYP-D3(BJ) less sure.", "ωB97M-V": 0.59, "PBE0-D3(BJ)": 0.37, "r²SCAN-D4": 0.34, "B2GP-PLYP-D3(BJ)": 0.47, "CCSD(T)": 0.7}, {"member": "Nb(NEt2) (X = NEt2, diethylamido)", "note": "In the reference determinant of B2GP-PLYP-D3(BJ), Nb(NEt2)⁻ is a mixture of spins (⟨S²⟩ is 4.11, against 3.75 for a pure quartet), which makes B2GP-PLYP-D3(BJ) less sure.", "ωB97M-V": 0.6, "PBE0-D3(BJ)": 0.36, "r²SCAN-D4": 0.34, "B2GP-PLYP-D3(BJ)": 0.47, "CCSD(T)": 0.71}, {"member": "Nb(OH) (X = OH, hydroxo)", "ωB97M-V": 0.74, "PBE0-D3(BJ)": 0.55, "r²SCAN-D4": 0.52, "B2GP-PLYP-D3(BJ)": 0.67, "CCSD(T)": 0.87}, {"member": "Nb(OMe) (X = OMe, methoxo)", "ωB97M-V": 0.7, "PBE0-D3(BJ)": 0.5, "r²SCAN-D4": 0.47, "B2GP-PLYP-D3(BJ)": 0.61, "CCSD(T)": 0.83}, {"member": "Nb(OEt) (X = OEt, ethoxo)", "note": "In the reference determinant of B2GP-PLYP-D3(BJ), Nb(OEt)⁻ is a mixture of spins (⟨S²⟩ is 4.06, against 3.75 for a pure quartet), which makes B2GP-PLYP-D3(BJ) less sure.", "ωB97M-V": 0.71, "PBE0-D3(BJ)": 0.5, "r²SCAN-D4": 0.47, "B2GP-PLYP-D3(BJ)": 0.61, "CCSD(T)": 0.84}, {"member": "Nb(SH) (X = SH, sulfanyl)", "note": "The methods disagree on the spin of Nb(SH)⁻: the sextet is lower in PBE0-D3(BJ) and r²SCAN-D4, by up to 0.22 eV. The relaxed Nb(SH)⁻ is taken as the quartet in every method. In the reference determinant of CCSD(T), Nb(SH)⁻ is a mixture of spins (⟨S²⟩ is 4.10, against 3.75 for a pure quartet), which makes CCSD(T) and B2GP-PLYP-D3(BJ) less sure.", "ωB97M-V": 0.93, "PBE0-D3(BJ)": 0.73, "r²SCAN-D4": 0.69, "B2GP-PLYP-D3(BJ)": 0.84, "CCSD(T)": 1.05}], "agreement": {"margin": 0.05, "all methods": {"on_each_member's_sign": {"agree": 13, "disagree": 0}, "on_each_pair's_order": {"agree": 62, "disagree": 0, "too_close_to_tell": 16}}, "PBE0-D3(BJ) against ωB97M-V": {"on_each_member's_sign": {"agree": 13, "disagree": 0}, "on_each_pair's_order": {"agree": 65, "disagree": 0, "too_close_to_tell": 13}, "mean_difference": -0.135, "mean_absolute_difference_as_percent_of_the_mean_size": 21.4, "mean_absolute_difference_in_changes_between_members_as_percent_of_their_mean_size": 48.9}, "r²SCAN-D4 against ωB97M-V": {"on_each_member's_sign": {"agree": 13, "disagree": 0}, "on_each_pair's_order": {"agree": 64, "disagree": 0, "too_close_to_tell": 14}, "mean_difference": -0.144, "mean_absolute_difference_as_percent_of_the_mean_size": 25.1, "mean_absolute_difference_in_changes_between_members_as_percent_of_their_mean_size": 62.2}, "B2GP-PLYP-D3(BJ) against ωB97M-V": {"on_each_member's_sign": {"agree": 13, "disagree": 0}, "on_each_pair's_order": {"agree": 65, "disagree": 0, "too_close_to_tell": 13}, "mean_difference": -0.0846, "mean_absolute_difference_as_percent_of_the_mean_size": 10.4, "mean_absolute_difference_in_changes_between_members_as_percent_of_their_mean_size": 11.2}, "CCSD(T) against ωB97M-V": {"on_each_member's_sign": {"agree": 13, "disagree": 0}, "on_each_pair's_order": {"agree": 63, "disagree": 0, "too_close_to_tell": 15}, "mean_difference": 0.109, "mean_absolute_difference_as_percent_of_the_mean_size": 13.4, "mean_absolute_difference_in_changes_between_members_as_percent_of_their_mean_size": 15.5}}}, {"quantity": "the peak of the total cross section for ionisation by electrons, in Å²", "methods_and_checks": ["The binary-encounter-Bethe (BEB) model, on PySCF's Hartree–Fock orbitals with its threshold moved to DFT's ionisation energy, or on G₀W₀'s levels from ωB97X-D3(BJ). Both have core potentials beyond Ne. On 1 measured peak cross section of a transition metal's compound, BEB on Hartree–Fock's levels is off by 0.30 Å² (2.0%), but that is too few to judge."], "members": [{"member": "NbH (X = H)", "BEB on Hartree–Fock's levels": 6.99, "BEB on G₀W₀'s levels": 8.1}, {"member": "NbMe (X = Me)", "BEB on Hartree–Fock's levels": 9.77, "BEB on G₀W₀'s levels": 11.4}, {"member": "NbF (X = F)", "BEB on Hartree–Fock's levels": 6.44, "BEB on G₀W₀'s levels": 7.76}, {"member": "NbCl (X = Cl)", "BEB on Hartree–Fock's levels": 9.17, "BEB on G₀W₀'s levels": 10.8}, {"member": "NbBr (X = Br)", "BEB on Hartree–Fock's levels": 10.6, "BEB on G₀W₀'s levels": 11.9}, {"member": "NbI (X = I)", "BEB on Hartree–Fock's levels": 12.1, "BEB on G₀W₀'s levels": 13.5}, {"member": "Nb(NH2) (X = NH2, amido)", "BEB on Hartree–Fock's levels": 9.13, "BEB on G₀W₀'s levels": 10.9}, {"member": "Nb(NMe2) (X = NMe2, dimethylamido)", "BEB on Hartree–Fock's levels": 14.3, "BEB on G₀W₀'s levels": 16.8}, {"member": "Nb(NEt2) (X = NEt2, diethylamido)", "BEB on Hartree–Fock's levels": 19.3, "BEB on G₀W₀'s levels": 22.6}, {"member": "Nb(OH) (X = OH, hydroxo)", "BEB on Hartree–Fock's levels": 7.82, "BEB on G₀W₀'s levels": 9.32}, {"member": "Nb(OMe) (X = OMe, methoxo)", "BEB on Hartree–Fock's levels": 10.4, "BEB on G₀W₀'s levels": 12.2}, {"member": "Nb(OEt) (X = OEt, ethoxo)", "BEB on Hartree–Fock's levels": 12.9, "BEB on G₀W₀'s levels": 15.1}, {"member": "Nb(SH) (X = SH, sulfanyl)", "BEB on Hartree–Fock's levels": 10.6, "BEB on G₀W₀'s levels": 12.2}], "agreement": {"BEB on G₀W₀'s levels against BEB on Hartree–Fock's levels": {"on_each_member's_sign": {"agree": 13, "disagree": 0}, "on_each_pair's_order": {"agree": 74, "disagree": 2, "too_close_to_tell": 2}, "mean_difference": 1.77, "mean_absolute_difference_as_percent_of_the_mean_size": 16.5, "mean_absolute_difference_in_changes_between_members_as_percent_of_their_mean_size": 16.7}}}, {"quantity": "the mean static electronic polarisability, in Å³", "methods_and_checks": ["ωB97M-V without its VV10 term, in PySCF, with all electrons in x2c-TZVPPall and diffuse functions. The polarisability is the electronic part alone, from the dipole in small static fields. The check that follows covers only the members that are marked as within it. On 16 measured polarisabilities (of hydrides, halides, three metallocenes and OsO4), ωB97M-V is off by a mean of 0.31 Å³ (3.6%), which passes the limit of 6% that was set beforehand, as do its trends."], "members": [{"member": "NbH (X = H)", "ωB97M-V": 13.0}, {"member": "NbMe (X = Me)", "ωB97M-V": 14.9}, {"member": "NbF (X = F)", "ωB97M-V": 11.8}, {"member": "NbCl (X = Cl)", "ωB97M-V": 13.4}, {"member": "NbBr (X = Br)", "ωB97M-V": 14.5}, {"member": "NbI (X = I)", "ωB97M-V": 16.4}, {"member": "Nb(NH2) (X = NH2, amido)", "ωB97M-V": 15.0}, {"member": "Nb(NMe2) (X = NMe2, dimethylamido)", "ωB97M-V": 19.4}, {"member": "Nb(NEt2) (X = NEt2, diethylamido)", "ωB97M-V": 22.9}, {"member": "Nb(OH) (X = OH, hydroxo)", "ωB97M-V": 13.3}, {"member": "Nb(OMe) (X = OMe, methoxo)", "ωB97M-V": 15.7}, {"member": "Nb(OEt) (X = OEt, ethoxo)", "ωB97M-V": 17.6}, {"member": "Nb(SH) (X = SH, sulfanyl)", "ωB97M-V": 15.4}]}]}